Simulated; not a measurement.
{"formula": "C6H3F3", "space_group": "C2/c", "property": "lattice thermal conductivity", "of": {"temperature_K": 300}, "method": {"name": "harmonic phonons by finite displacements in r²SCAN+rVV10", "program": "Our DFT code for the forces and phonopy 4.13 for the interpolation, with our own scripts for the force constants and sums", "known_error": "In our tests of r²SCAN, 11 of 136 crystals with a measured structure had an imaginary mode, and in 7 crystals whose lowest mode was at 20i to 73i cm⁻¹, VASP's lay within 9 cm⁻¹ of it."}, "notes": ["The low modes, which move whole molecules or free atoms against one another, weren't tested against measurement.", "The remaining notes are on the crystal's structure and ground state.", "In a crystal of molecules, the gap in r²SCAN+rVV10 was typically 35 to 45% narrower than by G₀W₀ in our tests."], "caution": "Some of these results are doubtful; see the notes after them.", "values": {"conductivity_W_per_m_K": null}, "structure": {"cell": {"a": 7.315, "b": 11.351, "c": 6.574, "beta": 112.89}, "sites": [["C", "4e", 0, 0.0772, 0.25], ["C", "4e", 0, 0.8332, 0.25], ["C", "8f", 0.1761, 0.0151, 0.3071], ["C", "8f", 0.1789, 0.1066, 0.8077], ["H", "4e", 0, 0.738, 0.25], ["H", "8f", 0.1812, 0.3476, 0.1485], ["F", "4e", 0, 0.1949, 0.25], ["F", "8f", 0.1558, 0.4225, 0.6381]], "relaxed_in": "r²SCAN+rVV10", "starting_structure": "a measured one from the Crystallography Open Database"}, "ground_state": {"method": "r²SCAN+rVV10", "program": "our DFT code", "energy_above_hull_meV_per_atom": 338, "magnetic_order": "none"}, "notes_on_the_results": {"notes": ["No conductivity was calculated, since the Boltzmann equation needs every phonon to be real.", "There are imaginary modes at 2 of the 6 wavevectors that were calculated. The lowest calculated mode is 30i cm⁻¹ at Γ. It has 59% of its kinetic energy on F and 36% on C. H moves furthest. So the crystal would distort at 0 K, unless zero-point motion prevents it. Heat can make such a structure stable, which harmonic phonons can't show.", "The remaining notes are on the crystal's structure and ground state.", "Its volume ends 10% smaller and its cell's c ends 7% shorter than in the measured structure from which it began. The calculation leaves out thermal and zero-point expansion."]}, "run_times": {"this_property": ["Our DFT code, r²SCAN+rVV10 single point (24 atoms, 40 k-points): 10 s on 4 vCPUs (AMD EPYC).", "Our DFT code, r²SCAN+rVV10 single point, 172 runs: from 4 s (24 atoms, 40 k-points) to 21 s (48 atoms, 20 k-points) on 16 vCPUs, summing to 25 min.", "Our DFT code, r²SCAN DFPT permittivity and Born charges with their ground state (24 atoms, 36 k-points, further k-points of its own for the field's response): 12 s on 16 vCPUs (Intel Xeon).", "phonopy, phonon spectrum and thermal properties from given force constants (24 atoms): 24 s on 4 vCPUs (Intel Xeon).", "phonopy, phonon density of states from given force constants (24 atoms): 8 s on 4 vCPUs (Intel Xeon).", "Together these used 6.7 vCPU-hours."]}}